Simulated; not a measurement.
{"material": "amorphous Ga₉₁Mg₉ oxide", "nominal_atomic_percent": {"Ga": 37.07, "Mg": 3.67, "O": 59.27}, "how_its_cells_were_made": "The learned potential PET-MAD-S 1.6 cooled 6 melts of about 102 atoms (starting temperature 2700 to 3100 K) at 60 to 69 K/ps, with its pressure corrected to DFT's, to 45% of their starting temperature, and then to 300 K in a few ps. VASP, in r²SCAN+rVV10 without spin, then relaxed each glass's atoms and volume at 0 K. Springs kept the hot anions from pairing. So fast a quench leaves more disorder than a real glass has, and the composition may really crystallise or unmix.", "cell": "Number 2 of 6. One cell's values scatter about the glass's.", "atoms_in_the_cell": {"Ga": 38, "Mg": 4, "O": 61}, "structure": {"method": "A learned potential's quench, last relaxed in r²SCAN+rVV10 by our DFT code.", "cubic_cell_side_angstrom": 10.696, "positions_angstrom": {"Ga": [[8.22, 5.35, 7.34], [1.62, 2.63, 1.79], [1.13, 1.07, 4.8], [1.26, 5.42, 3.41], [3.55, 3.31, 4.32], [8.65, 5.47, 3.2], [8.0, 10.62, 8.52], [6.1, 5.0, 9.85], [4.23, 10.67, 2.0], [6.49, 1.62, 10.26], [5.85, 5.87, 1.97], [2.62, 8.8, 10.36], [6.56, 8.23, 3.52], [4.83, 4.79, 6.79], [6.11, 7.84, 6.83], [1.43, 9.79, 7.36], [6.62, 2.64, 6.74], [2.93, 5.59, 0.67], [9.25, 1.87, 1.39], [9.49, 8.47, 3.91], [3.8, 6.99, 8.29], [9.27, 8.26, 7.07], [4.68, 10.15, 8.57], [3.42, 1.59, 7.07], [4.98, 2.97, 1.55], [4.77, 9.97, 5.12], [9.9, 3.51, 5.51], [0.83, 10.3, 1.9], [3.15, 1.15, 10.46], [0.48, 1.41, 9.13], [8.58, 0.52, 5.31], [0.72, 6.35, 6.03], [1.95, 8.77, 4.07], [7.48, 8.08, 0.37], [9.78, 9.5, 10.49], [0.57, 6.81, 8.71], [8.69, 3.11, 8.93], [0.35, 4.25, 10.59]], "Mg": [[7.11, 0.16, 2.56], [7.12, 3.1, 3.74], [3.87, 6.71, 4.73], [0.25, 7.23, 1.37]], "O": [[2.61, 9.84, 2.54], [3.12, 7.04, 10.11], [2.71, 1.91, 5.31], [2.04, 6.47, 1.97], [3.84, 10.09, 0.18], [7.17, 1.7, 5.3], [8.47, 9.99, 3.96], [5.78, 1.12, 1.24], [0.36, 8.78, 3.0], [6.39, 6.54, 0.27], [9.23, 8.03, 0.91], [7.81, 4.78, 9.13], [10.32, 5.82, 2.64], [3.74, 4.81, 5.28], [3.98, 1.28, 8.9], [10.05, 6.19, 7.46], [5.68, 3.28, 10.48], [8.14, 7.23, 3.64], [9.83, 0.08, 1.21], [10.56, 3.15, 9.19], [8.51, 10.02, 6.82], [2.01, 6.58, 7.56], [6.27, 8.85, 5.3], [1.27, 10.01, 5.49], [10.18, 7.83, 5.52], [1.55, 0.97, 7.67], [9.07, 3.69, 7.12], [8.12, 1.79, 2.75], [9.78, 0.25, 9.15], [4.76, 2.87, 6.88], [1.83, 6.86, 4.56], [2.81, 9.27, 8.52], [5.12, 3.01, 3.4], [5.27, 6.93, 3.31], [1.37, 1.16, 0.04], [8.21, 8.95, 9.5], [7.2, 4.72, 2.34], [7.75, 7.16, 7.14], [0.93, 9.01, 0.32], [7.48, 1.86, 8.18], [4.5, 0.06, 6.74], [10.54, 3.21, 1.36], [10.15, 1.65, 5.39], [6.3, 0.01, 9.35], [3.4, 1.84, 1.49], [0.58, 4.69, 5.2], [4.7, 6.71, 6.54], [5.23, 8.37, 8.39], [8.57, 4.21, 4.5], [6.69, 9.01, 1.81], [4.7, 5.32, 8.66], [4.47, 4.85, 1.34], [8.26, 2.18, 10.55], [2.13, 3.96, 0.24], [0.13, 8.63, 8.16], [5.29, 10.59, 3.5], [3.55, 8.66, 4.93], [0.96, 1.21, 2.95], [2.18, 3.8, 3.13], [6.66, 4.52, 6.56], [0.27, 6.06, 10.32]]}}, "density": {"method": "The volume that VASP's r²SCAN+rVV10 gave after the learned potential's quench.", "known_error": "It was 4% from the measured density (root mean square) in 45 oxide glasses and dense films.", "g_per_cm3": 5.05}, "thermal_conductivity": {"method": "Calculated by the harmonic theory of Allen and Feldman, in r²SCAN+rVV10 without spin, by our plane-wave PAW DFT code. That relaxed the cell's atoms again at its volume, to 0.003 eV/Å, and found its force constants by perturbation theory, at 500 eV and Γ. They were interpolated to 4×4×4 wavevectors, with the long-ranged forces of the Born charges. A mode's diffusivity sums its couplings to the others by the heat flux, and we gave that sum's delta function a Gaussian's standard deviation of 1.1 meV, which is four spacings of the lower half of the modes. The modes have Bose–Einstein statistics, and the structure is frozen at every temperature. Anharmonicity, the long free paths of sound waves, any electrons' heat and a film's interfaces are left out.", "known_error": "It usually reads low, and it failed its check on films. For about 55 bulk oxide glasses at room temperature, it gave a median 0.8 of the measured value, and 0.65 to 1.1 for eight in ten. About a quarter of those were measured as diffusivities, which we multiplied by our own heat capacities. For 19 oxide and nitride films the median was 0.8 too, but that range was 0.5 to 1.6, and it predicted the changes between one laboratory's films no better than assuming none. In–Zn and In–Ga–Zn oxides read 0.45 to 0.75, and no oxide of Hf or Zr could be checked. Other temperatures are nearly unchecked, and the cold values can be much lower still, as Si₃N₄'s was at 100 K.", "at_300_k_w_per_m_k": 0.928, "along_x_y_and_z_at_300_k_w_per_m_k": [0.894, 1.02, 0.87], "by_temperature_w_per_m_k": {"100 K": 0.5, "150 K": 0.675, "200 K": 0.791, "250 K": 0.872, "300 K": 0.928, "400 K": 0.998, "500 K": 1.04, "600 K": 1.06}}, "dielectric_response": {"method": "Perturbation theory in r²SCAN+rVV10 by our DFT code, on a shifted 2×2×2 mesh, with the ions' part from the harmonic modes at Γ. One soft mode can dominate that part in a cell.", "known_error": "These weren't themselves checked against measurements. In 356 oxide cells both constants were a median 2% above those of a method in VASP, whose static constant erred by about 25% against measured oxides. That one was 1.6 to 1.8 times too high for five of nine films with much La or Zr, and only 0.4 to 0.6 of the four highest measured constants, those of Nb₂O₅, SrTa₂O₆, LaLuO₃ and a bismuth borate.", "electronic_dielectric_constant": 3.5, "static_dielectric_constant": 10.3, "mean_born_charges_e": {"Ga": 2.92, "Mg": 2.09, "O": -1.95}}, "run_times": ["r²SCAN+rVV10 relaxation, perturbation theory with a field and Allen–Feldman sums in our DFT code (103 atoms): 607 s on 16 vCPUs (AMD EPYC)."]}